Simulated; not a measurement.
{"material": "amorphous Zr₅₀Pt₃₅P₁₅", "nominal_atomic_percent": {"P": 15.0, "Pt": 35.0, "Zr": 50.0}, "how_its_cells_were_made": "The learned potential PET-MAD-S 1.6 cooled 6 melts of about 100 atoms (starting temperature 2600 to 3000 K) at 29 to 32 K/ps, with its pressure corrected to DFT's, to 45% of their starting temperature, and then to 300 K in a few ps. VASP, in r²SCAN at one k-point, without spin, then relaxed each glass's atoms and volume at 0 K. So fast a quench leaves more disorder than a real glass has, and the composition may really crystallise or unmix.", "cell": "Number 1 of 6. One cell's values scatter about the glass's.", "atoms_in_the_cell": {"P": 14, "Pt": 34, "Zr": 48}, "structure": {"method": "A learned potential's quench, relaxed in r²SCAN by VASP.", "cubic_cell_side_angstrom": 12.24, "positions_angstrom": {"P": [[3.2, 8.02, 1.63], [1.71, 8.83, 10.12], [11.7, 7.08, 12.19], [10.99, 10.04, 0.19], [2.81, 2.76, 7.72], [9.97, 4.05, 10.07], [2.06, 7.7, 6.22], [1.83, 11.87, 0.26], [5.49, 1.79, 6.31], [11.07, 4.53, 1.49], [4.64, 4.91, 4.8], [9.43, 0.21, 11.22], [4.73, 1.21, 10.47], [1.74, 12.09, 9.09]], "Pt": [[7.84, 3.64, 11.4], [0.31, 3.27, 5.27], [0.1, 11.45, 5.32], [11.24, 2.0, 2.53], [5.46, 6.63, 10.15], [9.5, 7.24, 4.78], [0.7, 1.78, 0.08], [0.84, 6.62, 9.48], [7.7, 9.76, 1.95], [3.06, 4.86, 9.57], [5.08, 8.8, 3.2], [8.44, 1.73, 2.54], [6.53, 5.67, 0.38], [8.34, 7.83, 10.07], [11.97, 10.11, 2.77], [6.2, 2.98, 1.34], [8.3, 11.55, 4.23], [7.31, 3.34, 7.1], [2.73, 11.75, 5.63], [11.17, 9.93, 7.61], [4.36, 9.89, 7.5], [10.26, 0.72, 7.68], [6.5, 12.02, 9.41], [8.84, 3.42, 4.73], [3.86, 0.55, 3.26], [3.84, 3.38, 2.8], [10.4, 6.06, 8.71], [2.66, 4.17, 0.18], [6.28, 7.17, 7.53], [7.08, 10.12, 6.99], [5.73, 10.82, 11.99], [7.47, 6.96, 2.68], [11.72, 2.52, 9.48], [12.12, 7.55, 3.95]], "Zr": [[8.51, 10.03, 11.7], [11.8, 7.3, 6.71], [1.15, 9.26, 0.42], [8.42, 4.48, 2.18], [4.8, 4.46, 7.35], [4.65, 5.9, 2.33], [10.33, 9.89, 4.99], [0.85, 4.44, 7.87], [6.09, 9.26, 9.46], [7.68, 5.18, 9.02], [3.05, 2.4, 5.2], [9.01, 10.9, 8.82], [6.45, 12.22, 2.33], [10.06, 8.14, 2.02], [8.86, 7.9, 7.38], [2.27, 2.17, 10.13], [3.1, 6.78, 11.54], [1.05, 0.22, 2.84], [9.92, 11.78, 1.87], [1.96, 5.52, 4.76], [11.91, 11.84, 10.67], [0.19, 4.62, 11.29], [9.28, 6.07, 11.83], [7.37, 8.91, 4.6], [11.11, 8.55, 10.05], [3.77, 1.47, 0.72], [1.63, 10.04, 7.54], [8.41, 1.91, 9.3], [10.1, 3.6, 7.2], [1.24, 3.45, 2.38], [3.41, 7.47, 8.51], [0.69, 1.17, 7.19], [5.11, 11.08, 4.94], [7.69, 0.47, 6.54], [5.9, 8.23, 0.41], [4.12, 0.41, 7.95], [1.07, 6.39, 1.83], [7.28, 5.62, 5.23], [3.76, 10.62, 1.61], [11.0, 5.02, 4.05], [4.52, 7.47, 5.52], [5.08, 3.85, 11.2], [2.12, 9.14, 3.99], [6.23, 2.7, 4.1], [7.07, 0.99, 11.91], [3.4, 10.87, 10.61], [10.19, 2.44, 0.02], [10.47, 1.11, 4.89]]}}, "density": {"method": "The volume that VASP's r²SCAN gave after the learned potential's quench.", "known_error": "Against 31 measured amorphous metals it was 3% high on average, and its root-mean-square error in a change was 9%.", "g_per_cm3": 10.4}, "resistivity": {"method": "Calculated by the Kubo–Greenwood formula, in r²SCAN without spin, by our plane-wave PAW DFT code, at 500 eV on a shifted 3×3×3 mesh. The formula's delta function is broadened to a half-width of 0.1 eV at 1/e of its height. The conductivity is averaged over the axes. The structure is VASP's relaxed one, with no thermal motion, so the temperature enters only by the Fermi function. Spin–orbit coupling, localisation beyond the cell, and a real sample's impurities, voids and surfaces are left out.", "known_error": "It narrowly missed our bar on 93 measured amorphous metals with under 40% of Mn, Fe and Co. It was about 10% low on average, and the root-mean-square error of the logarithm was 26% (32% among films), against 53% for one constant. By a split made afterwards, the 71 that are based on transition metals give 21% against 28%, with 83% of clearly different pairs in the right order, where our bar is 85%. All ten that measure over 300 µΩ cm came out at 0.4 to 0.7 of that. Only one of the 93 held nitrogen, and none was a boride or phosphide of an early transition metal.", "at_300_k_microohm_cm": 224.0, "at_other_broadenings_microohm_cm": {"0.05 eV": 221.0, "0.2 eV": 222.0, "0.4 eV": 209.0}, "notes_on_the_results": {"cautions": ["The ten checked alloys that were calculated at over 200 µΩ cm came out at 0.5 to 1.4 of their measured values, and mostly too low."]}}, "density_of_states": {"method": "Our sums over the same levels, in r²SCAN without spin, by our plane-wave PAW DFT code, each broadened by exp(−x²/s²) with s = 0.15 eV, and counting both spins.", "known_error": "It wasn't checked against measurements. A measured Sommerfeld coefficient is larger than the bare one, by the electrons' coupling to vibrations and spins.", "at_the_fermi_level_per_ev_and_atom": 0.62}, "run_times": ["r²SCAN ground state and Kubo–Greenwood sums in our DFT code (96 atoms): 320 s on 16 vCPUs (AMD EPYC)."]}